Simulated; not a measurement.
{"formula": "Ag2Au2Zn3", "space_group": "C2/m", "property": "electric field gradients and quadrupole couplings", "method": {"name": "r²SCAN", "program": "dft", "known_error": "These runs use's own PAW data, which differ from the ground state's."}, "notes": ["The gradients are for atoms at rest. Vzz is the tensor's principal value of largest size. A coupling is the size of eQVzz/h, for the isotope's tabulated quadrupole moment Q (Stone, IAEA, INDC(NDS)-0833, 2021). A site's number counts its element's sites in the structure's order.", "Spin–orbit coupling is left out, which can move the gradients at and beside Au. In our tests it moved some heavy elements' by next to nothing, and Bi's in Bi₂Se₃ by over half."], "caution": "Some of these results are doubtful; see the notes after them.", "structure": {"cell": {"a": 9.106, "b": 3.945, "c": 6.282, "beta": 97.69}, "sites": [["Ag", "4i", 0.1405, 0, 0.4244], ["Au", "4i", 0.4225, 0, 0.249], ["Zn", "2a", 0, 0, 0], ["Zn", "4i", 0.2819, 0, 0.8455]], "relaxed_in": "r²SCAN", "starting_structure": "a calculated one from the Alexandria database"}, "values": {"sites": {"Ag": {"Vzz_1e21_V_per_m2": -2.13, "asymmetry": 0.9}, "Au": {"Vzz_1e21_V_per_m2": 4.09, "asymmetry": 0.84, "Vzz_axis": "at 49° to its shortest bond (to Zn)", "isotope": "197Au", "quadrupole_coupling_size_MHz": 54.1, "highest_NQR_line_MHz": 30.1}, "Zn1": {"Vzz_1e21_V_per_m2": 4.85, "asymmetry": 0.21, "isotope": "67Zn", "quadrupole_coupling_size_MHz": 14.3, "highest_NQR_line_MHz": 4.26}, "Zn2": {"Vzz_1e21_V_per_m2": -1.59, "asymmetry": 0.45, "isotope": "67Zn", "quadrupole_coupling_size_MHz": 4.68, "highest_NQR_line_MHz": 1.35}}}, "ground_state": {"method": "r²SCAN", "program": "dft", "energy_above_hull_meV_per_atom": 25, "magnetic_order": "none"}, "notes_on_the_results": {"notes": ["By Löwdin's projections in the DFT code, Au's d orbitals hold 9.78 electrons, and dxy + dx²−y² − (dxz + dyz)/2 − dz² is −0.01, with z along the axis of Vzz. These counts move charge from anions to cations, so they compare only between sites with like neighbours, and to about 0.03 electron. A positive imbalance makes Vzz more positive, but uneven p orbitals, which aren't counted, often outweigh it.", "The gradient at Au is less sure than the known error says. Those of linear gold(I) were 11 to 38% too small, and those of square-planar gold(III) up to 1.9 mm/s off, most of all where the measured one is near zero.", "At Ag, Zn1 and Zn2, a coarser mesh of k-points may change the gradient by up to a quarter, or by 0.04 × 10²¹ V/m² where it is small.", "Where the asymmetry is near 1, Vzz's sign and axis say little."]}, "run_times": {"this_property": ["r²SCAN single point with electric field gradients (7 atoms, 3,750 k-points): 73 s on 16 vCPUs (Intel Xeon).", "r²SCAN single point with electric field gradients on a coarser k-mesh as a check (7 atoms, 1,620 k-points): 95 s on 4 vCPUs (Intel Xeon).", "r²SCAN single point (7 atoms, 784 k-points): 45 s on 4 vCPUs (AMD EPYC).", "Together these used 29 vCPU-minutes."]}}